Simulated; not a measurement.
{"material": "amorphous B₆₂Ca₂₁Si₁₇ oxynitride with 32% N", "nominal_atomic_percent": {"B": 27.24, "Ca": 9.23, "N": 17.94, "O": 38.12, "Si": 7.47}, "how_its_cells_were_made": "The learned potential PET-MAD-S 1.6 cooled 6 melts of about 99 atoms (starting temperature 2900 to 3600 K) at 79 to 100 K/ps, with its pressure corrected to DFT's, to 45% of their starting temperature, and then to 300 K in a few ps. VASP, in r²SCAN+rVV10 without spin, then relaxed each glass's atoms and volume at 0 K. Springs kept the hot anions from pairing. So fast a quench leaves more disorder than a real glass has, and the composition may really crystallise or unmix.", "caution": "Some of these results are doubtful; see the notes after them.", "cell": "Number 2 of 6. One cell's values scatter about the glass's.", "atoms_in_the_cell": {"B": 26, "Ca": 9, "N": 18, "O": 37, "Si": 8}, "structure": {"method": "A learned potential's quench, last relaxed in r²SCAN+rVV10 by our DFT code.", "cubic_cell_side_angstrom": 10.52, "positions_angstrom": {"B": [[6.17, 4.22, 7.09], [5.93, 1.45, 4.8], [1.56, 2.37, 3.14], [6.43, 7.18, 0.05], [2.44, 8.97, 6.17], [1.5, 7.89, 10.34], [6.95, 1.78, 7.27], [5.59, 3.27, 3.09], [2.73, 9.82, 9.46], [8.23, 6.01, 1.36], [10.44, 6.1, 0.26], [1.5, 8.89, 3.9], [0.06, 8.56, 5.81], [0.59, 1.61, 0.96], [7.41, 0.29, 9.44], [9.72, 6.54, 6.86], [9.84, 10.4, 9.84], [10.41, 4.24, 7.81], [3.89, 3.66, 9.47], [0.91, 9.09, 8.19], [2.3, 2.32, 5.53], [2.72, 7.87, 2.02], [3.48, 5.88, 9.27], [5.8, 3.01, 0.51], [7.69, 8.47, 1.86], [3.69, 3.71, 7.0]], "Ca": [[3.43, 1.62, 1.38], [3.72, 5.02, 2.14], [7.4, 5.3, 4.56], [8.66, 7.92, 9.29], [8.25, 2.84, 2.34], [1.26, 1.75, 8.42], [4.92, 9.0, 3.69], [7.95, 4.38, 9.17], [5.56, 6.96, 7.51]], "N": [[7.46, 7.27, 1.12], [6.99, 1.57, 5.83], [9.87, 5.56, 7.66], [3.27, 0.48, 9.54], [8.5, 10.22, 10.1], [5.17, 3.18, 1.75], [1.88, 8.81, 9.25], [0.21, 7.37, 10.33], [6.03, 0.18, 9.97], [1.15, 8.75, 6.78], [9.44, 7.67, 6.16], [8.19, 9.69, 5.15], [4.78, 0.62, 4.9], [0.2, 9.09, 4.47], [1.22, 2.31, 4.58], [3.67, 4.88, 10.13], [10.33, 3.54, 9.02], [4.82, 2.66, 9.89]], "O": [[8.84, 8.64, 2.58], [3.45, 6.71, 8.33], [5.46, 8.15, 0.02], [4.82, 4.48, 6.94], [2.44, 3.24, 2.69], [10.32, 9.81, 8.54], [1.73, 8.71, 2.59], [2.53, 7.59, 0.69], [0.32, 0.51, 0.02], [10.05, 2.65, 1.05], [6.73, 9.45, 1.93], [2.52, 1.19, 6.36], [4.32, 10.06, 1.62], [4.93, 1.06, 7.57], [3.1, 3.39, 5.81], [3.58, 9.42, 6.81], [9.67, 1.46, 6.11], [7.13, 3.12, 0.27], [6.26, 2.1, 3.61], [3.17, 3.35, 8.22], [8.12, 5.24, 2.41], [6.63, 6.34, 9.54], [0.8, 5.09, 0.63], [7.03, 5.21, 6.88], [1.12, 1.31, 2.26], [5.47, 4.37, 3.85], [9.17, 3.56, 4.52], [7.26, 8.43, 7.54], [7.56, 0.98, 8.2], [9.07, 5.67, 0.26], [1.62, 2.51, 0.13], [6.66, 7.49, 5.14], [2.58, 8.82, 4.8], [6.62, 3.06, 7.7], [3.71, 7.3, 2.72], [0.42, 3.57, 6.69], [8.99, 0.78, 3.64]], "Si": [[5.57, 9.64, 0.73], [0.41, 3.63, 0.04], [4.81, 1.1, 9.21], [4.03, 0.44, 6.36], [9.23, 9.64, 3.78], [10.3, 2.82, 5.36], [8.41, 0.85, 5.28], [7.73, 8.32, 6.02]]}}, "density": {"method": "The volume that VASP's r²SCAN+rVV10 gave after the learned potential's quench.", "known_error": "It was 4% from the measured density (root mean square) in 45 oxide glasses and dense films.", "g_per_cm3": 2.44}, "thermal_conductivity": {"method": "Calculated by the harmonic theory of Allen and Feldman, in r²SCAN+rVV10 without spin, by our plane-wave PAW DFT code. That relaxed the cell's atoms again at its volume, to 0.003 eV/Å, and found its force constants by perturbation theory, at 500 eV and Γ. They were interpolated to 4×4×4 wavevectors, with the long-ranged forces of the Born charges. A mode's diffusivity sums its couplings to the others by the heat flux, and we gave that sum's delta function a Gaussian's standard deviation of 1.8 meV, which is four spacings of the lower half of the modes. The modes have Bose–Einstein statistics, and the structure is frozen at every temperature. Anharmonicity, the long free paths of sound waves, any electrons' heat and a film's interfaces are left out.", "known_error": "It usually reads low, and it failed its check on films. For about 55 bulk oxide glasses at room temperature, it gave a median 0.8 of the measured value, and 0.65 to 1.1 for eight in ten. About a quarter of those were measured as diffusivities, which we multiplied by our own heat capacities. For 19 oxide and nitride films the median was 0.8 too, but that range was 0.5 to 1.6, and it predicted the changes between one laboratory's films no better than assuming none. In–Zn and In–Ga–Zn oxides read 0.45 to 0.75, and no oxide of Hf or Zr could be checked. Other temperatures are nearly unchecked, and the cold values can be much lower still, as Si₃N₄'s was at 100 K.", "at_300_k_w_per_m_k": 0.79, "along_x_y_and_z_at_300_k_w_per_m_k": [0.728, 0.684, 0.958], "by_temperature_w_per_m_k": {"100 K": 0.386, "150 K": 0.533, "200 K": 0.64, "250 K": 0.723, "300 K": 0.79, "400 K": 0.889, "500 K": 0.957, "600 K": 1.0}}, "dielectric_response": {"method": "Perturbation theory in r²SCAN+rVV10 by our DFT code, on a shifted 2×2×2 mesh, with the ions' part from the harmonic modes at Γ. One soft mode can dominate that part in a cell.", "known_error": "These weren't themselves checked against measurements. In 356 oxide cells both constants were a median 2% above those of a method in VASP, whose static constant erred by about 25% against measured oxides. That one was 1.6 to 1.8 times too high for five of nine films with much La or Zr, and only 0.4 to 0.6 of the four highest measured constants, those of Nb₂O₅, SrTa₂O₆, LaLuO₃ and a bismuth borate.", "electronic_dielectric_constant": 2.88, "static_dielectric_constant": 6.37, "mean_born_charges_e": {"B": 2.13, "Ca": 2.37, "N": -2.06, "O": -1.75, "Si": 3.13}}, "notes_on_the_results": {"caution": ["In this cell, as last relaxed in r²SCAN+rVV10 by our DFT code, boron has only two neighbours within 2 Å at 3 of 26 sites. The learned potential's fast quench often leaves such atoms, which a real glass needn't have. In r²SCAN+rVV10, cells with them typically have a harmonic mode at 1,800 to 2,100 cm⁻¹, which cells without them lack."]}, "run_times": ["r²SCAN+rVV10 relaxation, perturbation theory with a field and Allen–Feldman sums in our DFT code (98 atoms): 369 s on 16 vCPUs (AMD EPYC)."]}